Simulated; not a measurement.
{"material": "amorphous SiO₂/largely crystalline HfO₂ with an oxide layer of 75% Ta and 25% Mo", "family": "dipole layers between amorphous silica and largely crystalline hafnia", "design": {"dopant": "Mo", "codopant": "Ta", "share": 75}, "added_cations_1e14_per_cm2": {"Mo": 1.81, "Ta": 5.44}, "method": "Learned potentials made this structure. NEP89 quenched the two films, and PET-MAD relaxed them, and then, with every mass set to 25 u, melted the middle of the stack at 5000 K, held it at 3200 K for 4.5 ps, cooled it to 1400 K in 9 ps and then to 100 K, and relaxed it. r²SCAN at 500 eV (PAW, Γ point, dipole correction) then relaxed it for up to 12 steps, towards 0.12 eV/Å. Atoms tagged 0 stayed where the potentials put them, and those tagged 2 moved as one body. The undoped stacks' and crystalline oxides' values were calculated beforehand in the DFT code, with the same PAW files. A threshold shift is the vacuum step of a blank, which is the same stack with a layer of HfO₂, less this stack's.", "check_against_measurements": "This method missed its check: for six elements, differences between mean shifts were 0.32 V off, where 0.25 was allowed and predicting no change gives 0.44. That supports a large change's direction, and not its size. The other quantities are unchecked. No measured shift was compared for Mo.", "limits": "There is no silicon channel, gate metal or fixed charge, and the layer was put at the interface by hand. The potentials have no explicit long-range electrostatics. PET-MAD's energies favour large dipoles more than r²SCAN's do, so it probably exaggerates differences between layers. The slab's free faces can set its gap. The melt's height is fixed by an assumed volume for each oxide, which the added thickness mostly repeats.", "note": "This is one small glass. Its step scatters from glass to glass by 0.6 to 1.2 V, depending on the layer, so only the mean of many is a prediction. A state's shares are as the DFT code divides it among the atoms, and another division would give other shares.", "zero_of_the_shifts": "The blank only adds HfO₂ to HfO₂, which should shift nothing, yet its vacuum step lies 0.26 ± 0.05 V from that of the stack with no layer, for an unknown cause. So the zero of these shifts is unsure by about that much, and those from the blank were mostly more negative than the measured ones.", "threshold_shift_of_all_cells_V": {"mean": -0.332, "standard_error": 0.071, "cells": 123, "mean_from_the_stack_with_no_layer": -0.061}, "r2SCAN": {"vacuum_step_hafnia_less_silica_eV": -1.653, "slab_gap_eV": 2.39, "highest_filled_state_shares": {"O": 0.94, "Si": 0.0, "Hf": 0.05, "Mo": 0.0, "Ta": 0.0}, "lowest_empty_state_shares": {"O": 0.37, "Si": 0.0, "Hf": 0.04, "Mo": 0.56, "Ta": 0.02}, "threshold_shift_V": 0.482, "largest_force_left_eV_per_angstrom": 0.064, "dopants": {"Mo": {"effective_coordination_number": 4.34, "oxygen_bond_angstrom": 1.805, "share_of_its_oxygens_on_Si": 0.0, "share_of_its_oxygens_on_Hf": 0.67}, "Ta": {"effective_coordination_number": 5.0, "oxygen_bond_angstrom": 1.936, "share_of_its_oxygens_on_Si": 0.25, "share_of_its_oxygens_on_Hf": 0.33}}, "Si_O_Si_bridges": 45, "oxygens_on_one_Si": 6, "O_O_bonds": 0}, "structure_from_the_learned_potentials": {"cell_angstrom": [10.5, 10.5, 30.0], "elements": "O O O O O Si Si O O O O O O O Si O O Si O O O Si Si Si Si O O Si O O O Si O Si O O O O O O O Si O O O Si O Si O O Si Si O O Si O Si O O Si Si O O O Si O Si O O Si O Si Hf Hf Hf Hf Hf O O O O Hf O O Hf O Hf Hf Hf O O O O Hf O Hf O O O O O O O O O O O O O O O Hf Hf O Hf O Hf O O O Hf O Hf O O O O Hf O Hf O Hf Hf Hf O O O O O O O O O Hf Mo O Ta O O Ta O O O O O Ta O O O O Ta O Ta O O O Ta O O O O O Mo", "tags": "11101111001111100001111010001011000001101101100001000001001011000110000121212121212221212211122211122221221121121221221211112211111121221221221111111111111111111111111111111", "positions_angstrom": [[4.659, 7.207, 10.984], [2.503, 8.5, 10.831], [2.18, 4.566, 9.992], [6.349, 4.383, 5.729], [6.304, 6.356, 9.07], [6.029, 6.434, 10.652], [1.856, 4.7, 11.569], [5.78, 4.976, 11.209], [3.03, 7.819, 6.081], [0.044, 4.913, 8.46], [10.309, 0.274, 9.956], [8.026, 3.918, 11.928], [0.242, 10.2, 12.554], [6.498, 2.745, 10.01], [3.273, 7.424, 11.799], [4.617, 9.996, 6.25], [5.6, 1.878, 5.735], [1.66, 4.864, 8.516], [2.139, 3.711, 7.484], [4.782, 4.978, 13.923], [7.39, 7.135, 11.246], [6.524, 3.57, 11.409], [2.509, 9.188, 9.35], [7.954, 4.515, 5.993], [4.282, 3.567, 13.279], [3.749, 8.804, 8.43], [10.024, 2.492, 7.415], [2.183, 3.877, 5.863], [9.596, 1.911, 12.019], [4.959, 3.397, 7.809], [8.94, 9.212, 14.383], [9.482, 3.408, 11.43], [3.728, 3.622, 5.433], [8.817, 10.15, 6.129], [9.662, 0.844, 5.398], [1.021, 2.878, 5.267], [1.15, 9.013, 8.428], [5.574, 2.888, 12.528], [2.954, 3.818, 12.369], [2.187, 6.271, 7.921], [0.268, 4.346, 11.827], [2.963, 1.312, 10.693], [5.723, 0.973, 8.208], [9.429, 8.43, 9.888], [3.641, 0.682, 11.986], [6.803, 7.678, 8.28], [1.872, 5.429, 5.454], [10.202, 9.527, 8.912], [5.679, 7.827, 7.111], [7.832, 9.545, 11.852], [5.149, 3.364, 6.181], [10.038, 2.383, 5.787], [9.385, 9.998, 7.631], [8.171, 4.303, 7.609], [5.798, 0.552, 6.626], [3.968, 2.334, 9.946], [9.48, 3.697, 8.357], [8.848, 3.365, 5.247], [2.178, 6.235, 11.966], [4.233, 8.568, 6.916], [7.975, 8.524, 10.599], [9.297, 3.195, 9.844], [7.244, 10.468, 6.246], [8.555, 5.945, 5.477], [9.135, 7.288, 6.196], [2.65, 0.26, 9.531], [5.282, 2.339, 8.997], [8.223, 7.359, 7.555], [0.26, 7.228, 6.374], [1.817, 6.752, 6.409], [8.934, 8.699, 5.395], [0.175, 0.842, 11.431], [0.911, 1.399, 24.317], [7.791, 4.891, 20.32], [3.506, 3.149, 23.232], [2.748, 7.238, 19.311], [8.754, 6.649, 23.208], [3.4, 3.296, 21.008], [2.389, 4.898, 22.936], [6.666, 9.78, 20.503], [7.634, 4.9, 22.924], [0.851, 10.012, 18.306], [4.876, 3.153, 24.705], [7.319, 10.144, 24.742], [6.171, 1.398, 24.328], [9.193, 10.027, 21.044], [3.507, 6.651, 23.229], [7.911, 10.025, 18.86], [8.752, 10.149, 23.208], [2.063, 3.147, 24.753], [1.417, 8.573, 19.986], [9.604, 8.707, 18.74], [3.597, 6.72, 21.101], [6.171, 4.899, 24.325], [10.121, 3.149, 24.684], [0.915, 4.897, 24.318], [4.14, 5.67, 18.713], [4.569, 1.654, 19.34], [4.473, 8.197, 18.944], [4.916, 1.405, 22.746], [4.916, 8.399, 22.745], [7.32, 6.649, 24.739], [2.062, 6.65, 24.745], [4.219, 10.119, 21.146], [7.635, 8.398, 22.921], [10.163, 1.402, 22.727], [6.184, 3.56, 20.666], [9.301, 4.439, 18.782], [10.164, 8.403, 22.729], [2.191, 10.199, 14.2], [1.487, 1.807, 11.181], [6.172, 8.397, 24.323], [10.039, 8.216, 20.611], [7.319, 3.15, 24.741], [0.915, 8.4, 24.316], [8.785, 3.286, 21.136], [3.504, 10.152, 23.228], [4.875, 10.152, 24.7], [7.014, 7.949, 18.372], [2.06, 10.15, 24.749], [4.715, 0.882, 17.362], [1.202, 5.831, 19.567], [2.494, 2.026, 19.57], [5.501, 10.128, 13.348], [10.122, 6.65, 24.683], [4.875, 6.651, 24.705], [7.656, 1.364, 19.881], [5.338, 8.388, 20.763], [8.903, 6.584, 20.991], [6.763, 3.907, 16.745], [0.424, 10.01, 16.352], [4.669, 4.864, 20.588], [8.752, 3.15, 23.209], [5.814, 1.239, 20.776], [2.388, 1.402, 22.934], [10.163, 4.898, 22.731], [6.176, 6.355, 20.626], [2.39, 8.403, 22.935], [4.914, 4.904, 22.746], [6.447, 7.683, 14.085], [10.119, 10.155, 24.682], [7.635, 1.399, 22.93], [7.307, 0.589, 14.796], [9.692, 1.539, 20.477], [8.406, 1.896, 15.253], [3.839, 2.361, 14.28], [5.699, 6.804, 17.859], [9.69, 0.707, 18.566], [10.012, 1.388, 14.754], [3.858, 0.483, 13.909], [3.796, 7.687, 13.341], [1.882, 7.905, 17.5], [2.999, 6.12, 15.45], [2.657, 0.572, 18.038], [6.438, 0.047, 17.695], [1.444, 6.799, 16.07], [0.634, 3.163, 20.077], [6.963, 8.883, 9.354], [6.045, 5.69, 16.126], [8.226, 2.293, 16.971], [4.828, 6.737, 14.72], [6.831, 5.071, 18.42], [0.316, 9.754, 14.489], [1.923, 3.349, 18.035], [5.297, 2.722, 16.848], [4.832, 7.714, 16.383], [7.187, 9.351, 13.628], [0.537, 5.387, 16.91], [1.134, 0.713, 20.128], [7.681, 3.474, 14.805], [4.374, 0.029, 15.666], [0.705, 7.825, 14.697], [0.581, 4.418, 18.708]]}, "structure_after_r2SCAN": {"cell_angstrom": [10.5, 10.5, 30.0], "elements": "O O O O O Si Si O O O O O O O Si O O Si O O O Si Si Si Si O O Si O O O Si O Si O O O O O O O Si O O O Si O Si O O Si Si O O Si O Si O O Si Si O O O Si O Si O O Si O Si Hf Hf Hf Hf Hf O O O O Hf O O Hf O Hf Hf Hf O O O O Hf O Hf O O O O O O O O O O O O O O O Hf Hf O Hf O Hf O O O Hf O Hf O O O O Hf O Hf O Hf Hf Hf O O O O O O O O O Hf Mo O Ta O O Ta O O O O O Ta O O O O Ta O Ta O O O Ta O O O O O Mo", "tags": "11101111001111100001111010001011000001101101100001000001001011000110000121212121212221212211122211122221221121121221221211112211111121221221221111111111111111111111111111111", "positions_angstrom": [[4.656, 7.196, 10.952], [2.517, 8.519, 10.834], [2.179, 4.572, 9.993], [6.349, 4.383, 5.729], [6.31, 6.349, 9.058], [6.029, 6.429, 10.636], [1.867, 4.724, 11.57], [5.781, 4.972, 11.196], [3.03, 7.819, 6.081], [0.044, 4.913, 8.46], [10.302, 0.272, 9.964], [8.031, 3.925, 11.914], [0.272, 10.221, 12.561], [6.497, 2.736, 10.015], [3.292, 7.438, 11.792], [4.617, 9.996, 6.25], [5.6, 1.878, 5.735], [1.66, 4.864, 8.516], [2.139, 3.711, 7.484], [4.829, 5.0, 13.932], [7.388, 7.132, 11.234], [6.526, 3.572, 11.407], [2.511, 9.195, 9.348], [7.954, 4.515, 5.993], [4.295, 3.598, 13.292], [3.749, 8.804, 8.43], [10.024, 2.492, 7.415], [2.183, 3.877, 5.863], [9.602, 1.928, 12.024], [4.959, 3.397, 7.809], [8.941, 9.339, 14.48], [9.491, 3.424, 11.423], [3.728, 3.622, 5.433], [8.817, 10.15, 6.129], [9.662, 0.844, 5.398], [1.021, 2.878, 5.267], [1.15, 9.013, 8.428], [5.591, 2.906, 12.55], [2.975, 3.858, 12.374], [2.187, 6.271, 7.921], [0.278, 4.356, 11.833], [2.967, 1.328, 10.688], [5.723, 0.973, 8.208], [9.436, 8.42, 9.88], [3.661, 0.735, 11.992], [6.803, 7.678, 8.28], [1.872, 5.429, 5.454], [10.202, 9.527, 8.912], [5.679, 7.827, 7.111], [7.877, 9.551, 11.838], [5.149, 3.364, 6.181], [10.038, 2.383, 5.787], [9.385, 9.998, 7.631], [8.171, 4.303, 7.609], [5.798, 0.552, 6.626], [3.965, 2.347, 9.934], [9.48, 3.697, 8.357], [8.848, 3.365, 5.247], [2.181, 6.261, 11.964], [4.233, 8.568, 6.916], [7.984, 8.514, 10.591], [9.309, 3.188, 9.843], [7.244, 10.468, 6.246], [8.555, 5.945, 5.477], [9.135, 7.288, 6.196], [2.649, 0.266, 9.537], [5.282, 2.34, 8.995], [8.223, 7.359, 7.555], [0.26, 7.228, 6.374], [1.817, 6.752, 6.409], [8.934, 8.699, 5.395], [0.184, 0.856, 11.428], [1.123, 1.546, 24.289], [8.016, 5.011, 20.273], [3.718, 3.296, 23.204], [2.931, 7.332, 19.256], [8.966, 6.796, 23.181], [3.621, 3.408, 20.99], [2.601, 5.045, 22.909], [6.839, 9.908, 20.398], [7.846, 5.047, 22.896], [1.039, 10.132, 18.29], [5.088, 3.3, 24.678], [7.531, 10.29, 24.714], [6.383, 1.544, 24.3], [9.367, 10.177, 21.032], [3.719, 6.798, 23.202], [8.081, 10.182, 18.762], [8.964, 10.296, 23.18], [2.275, 3.294, 24.726], [1.597, 8.654, 19.964], [9.764, 8.848, 18.735], [3.786, 6.869, 21.07], [6.383, 5.046, 24.298], [10.333, 3.296, 24.656], [1.127, 5.044, 24.291], [4.329, 5.768, 18.698], [4.782, 1.803, 19.276], [4.649, 8.306, 18.904], [5.128, 1.552, 22.719], [5.128, 8.546, 22.718], [7.532, 6.796, 24.712], [2.274, 6.796, 24.718], [4.412, 10.279, 21.101], [7.847, 8.545, 22.894], [10.375, 1.549, 22.7], [6.39, 3.706, 20.632], [9.484, 4.488, 18.765], [10.376, 8.55, 22.701], [2.26, 10.16, 14.19], [1.489, 1.822, 11.17], [6.384, 8.544, 24.296], [10.217, 8.367, 20.594], [7.531, 3.297, 24.714], [1.127, 8.547, 24.289], [8.983, 3.416, 21.113], [3.716, 10.299, 23.201], [5.087, 10.299, 24.673], [7.193, 8.079, 18.234], [2.272, 10.297, 24.722], [4.894, 1.053, 17.305], [1.432, 5.88, 19.52], [2.681, 2.119, 19.572], [5.489, 10.086, 13.338], [10.334, 6.797, 24.656], [5.087, 6.798, 24.678], [7.837, 1.504, 19.81], [5.506, 8.533, 20.716], [9.102, 6.717, 20.958], [7.024, 4.032, 16.685], [0.571, 10.105, 16.344], [4.866, 4.998, 20.57], [8.964, 3.297, 23.181], [6.004, 1.389, 20.729], [2.6, 1.548, 22.906], [10.375, 5.044, 22.703], [6.363, 6.498, 20.528], [2.602, 8.55, 22.908], [5.126, 5.051, 22.718], [6.514, 7.752, 14.06], [10.331, 10.302, 24.655], [7.847, 1.546, 22.903], [7.37, 0.866, 14.459], [9.877, 1.664, 20.437], [8.567, 2.024, 15.078], [3.825, 2.404, 14.293], [5.889, 6.889, 17.822], [9.889, 0.848, 18.525], [10.184, 1.435, 14.711], [3.887, 0.516, 13.914], [3.85, 7.704, 13.318], [2.002, 7.976, 17.472], [3.073, 6.224, 15.426], [2.839, 0.688, 18.037], [6.596, 0.174, 17.597], [1.516, 6.875, 16.051], [0.839, 3.243, 20.052], [6.96, 8.881, 9.359], [6.201, 5.765, 16.077], [8.33, 2.249, 16.813], [4.917, 6.776, 14.697], [7.056, 5.185, 18.358], [0.35, 9.818, 14.504], [2.155, 3.434, 18.022], [5.549, 2.86, 16.738], [4.928, 7.745, 16.36], [7.227, 9.443, 13.608], [0.662, 5.426, 16.89], [1.312, 0.798, 20.117], [8.039, 3.72, 14.784], [4.459, 0.127, 15.667], [0.695, 7.883, 14.713], [0.783, 4.485, 18.655]]}, "run_times": ["melt and quench of 2 cells with the learned potential PET-MAD, 64 runs (173 atoms): 2,261 to 5,002 s each on 4 vCPUs (AMD EPYC, Intel Xeon).", "r²SCAN relaxation, 128 runs (173 atoms): 143 to 1,154 s each on 16 vCPUs (AMD EPYC, Intel Xeon).", "HSE06 single point, 4 runs (173 atoms): 465 to 1,065 s each on 16 vCPUs (AMD EPYC, Intel Xeon)."]}